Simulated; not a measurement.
{"material": "amorphous Si₀.₈Sr₀.₂O₁.₈ on 3C-SiC", "family": "amorphous insulators on silicon, germanium and other cubic channels", "design": {"channel": "3C-SiC", "host": "Si", "guest": "Sr", "share": 0.2, "nitrogen": 0}, "what": "band alignment of amorphous Si₀.₈Sr₀.₂O₁.₈ and 3C-SiC(001), as the mean of 10 stacks", "method": "A stack is periodic, with two abrupt interfaces on 3C-SiC(001), and has no native oxide, interlayer, hydrogen or fixed charge. Both of the channel's faces end in Si. The insulator has just enough extra anions to take the electrons of the faces' cut bonds. The insulator was melted and quenched between the faces by the learned potential PET-MAD, with every mass set to 25 u, under restraints that keep the channel whole, its back bonds free of anions, the anions apart and the film unpolarised. Then r²SCAN relaxed it for up to about eight steps at one k-point, with the channel's inner planes held, and lined up the two sides by the potentials at their atoms. The insulator's edges are medians over 6 cells of the glass alone, which PET-MAD quenched and r²SCAN relaxed. They are from PBE0 with 1/ε∞ of exact exchange, in one snapshot of PET-MAD's zero-point and 300 K vibrations. The channel's edges are HSE06's at r²SCAN's lattice, with the valence edge raised as spin–orbit coupling raises r²SCAN's. The code is our DFT code, but for the channel's lattice and spin–orbit shift and the glass's ε∞, which are VASP's. The optical permittivity is from r²SCAN in VASP.", "check_against_measurements": {"summary": "This method failed its check, against internal photoemission from one group on 12 channels and photoemission from seven groups on silicon. Between channels, a change in the insulator's conduction edge over the channel's valence edge was 0.68 eV off (root mean square), where 0.5 was allowed and predicting no change gives 0.70. A change of insulator was 0.69 eV off for electrons, against 0.64, and 0.87 for holes, against 0.92. Without silica, both were about twice as far off as predicting no change. Against internal photoemission, the conduction edges of insulators other than silica lay 0.5 eV too low on silicon, on average, and 0.5 eV too high on germanium. Barriers for holes were 0.7 eV too high on average, and Al₂O₃'s and HfO₂'s on silicon 0.9 to 2.3 eV too high. Nine of the alloy channels weren't compared, SiGe among them. The channel's gap, which the barrier for electrons subtracts, is unchecked, as are the density, the permittivity and the bonds.", "properties": {}}, "caveats": ["The potential feels no long-range field, and it sets where the ions near the interface end up, and so the interface's dipole. Melting eight pairs again in r²SCAN moved their mean barriers by up to 0.7 eV, and the standard errors leave that out.", "A stack has a gap if r²SCAN gives it over 0.3 eV at its one k-point. The others are averaged in, and the mean is unsound if they are the majority.", "By our own rule, a cell is partly crystallised if its cations' strongest Bragg peak is over half a perfect crystal's. Glassy ones have 0.15 to 0.4 of it, and some lie between.", "The hybrid's gaps of these glasses can miss those of real films by about 2 eV either way. Silica's is 9.9 eV against a measured 8.9 (Afanas'ev and Stesmans, 2000)."], "against_photoemission": "This very pair wasn't compared. In the check's SiO₂ on 3C-SiC, the insulator's conduction edge over the channel's valence edge is within 0.1 eV of one group's measured value, and the barrier for holes is 1.09 eV above what follows from that group's gap of the insulator. This design may miss by another amount.", "percent_of_stacks_with_a_gap": 100.0, "channel_gap_ev": 2.221, "values": {"electron_barrier_ev": 3.505, "hole_barrier_ev": 2.468, "insulator_gap_ev": 8.194, "density_g_cm3": 2.6, "optical_permittivity": 2.25}, "standard_errors_of_sampling": {"electron_barrier_ev": 0.184, "hole_barrier_ev": 0.238, "insulator_gap_ev": 0.12, "density_g_cm3": 0.049, "optical_permittivity": 0.033}, "standard_deviation_between_stacks_ev": 0.56, "with_the_glass_edges_from": {"r2scan": {"electron_barrier_ev": 2.418, "hole_barrier_ev": 0.089}, "hse06": {"electron_barrier_ev": 2.656, "hole_barrier_ev": 0.91}, "dielectric_dependent_pbe0_at_rest": {"electron_barrier_ev": 3.597, "hole_barrier_ev": 2.601}}, "partly_crystallised_but_counted_with_the_rest": {"stacks": "0 of 10", "cells_of_the_glass": "0 of 6"}, "definitions": "The barrier for holes is the channel's valence edge less the insulator's, and that for electrons is the insulator's conduction edge less the channel's. By our own rule, the glass's valence edge passes over one filled level for every 20 anions, which in oxides usually puts it 0.2 to 0.7 eV under the highest, and with nitrogen can put it further. Its conduction edge passes over up to as many empty levels that are spread over fewer than ten atoms.", "run_times": ["r²SCAN and HSE06 on the channel's crystal in our DFT code (8 atoms): 9 s on 16 vCPUs (AMD EPYC).", "melt, quench and vibrations of the glass with PET-MAD, 6 runs (112 atoms): 2,653 to 2,902 s each on 4 vCPUs (AMD EPYC).", "r²SCAN relaxation of the glass in our DFT code, 6 runs (112 atoms): 242 to 534 s each on 16 vCPUs (AMD EPYC, Intel Xeon).", "levels of the glass in our DFT code, once with HSE06 and twice with dielectric-dependent PBE0, 6 runs (112 atoms): 227 to 497 s each on 16 vCPUs (AMD EPYC, Intel Xeon).", "melt and quench of the insulator on the channel with PET-MAD, 10 runs (234 atoms): 713 to 1,819 s each on 16 vCPUs (AMD EPYC, Intel Xeon).", "r²SCAN relaxation of the stack in our DFT code, 10 runs (234 atoms): 74 to 204 s each on 16 vCPUs (AMD EPYC, Intel Xeon)."]}